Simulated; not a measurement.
{"formula": "La2Cu3Ga5", "space_group": "P-4m2", "property": "relaxed structure and formation energy", "method": {"name": "r²SCAN", "program": "dft", "known_error": "On alloys and other crystals with few anions or none in our tests, it missed measured formation enthalpies by 0.05 eV per atom and volumes by 1.5% on average. Its competing phases and elements may have used any of our builds. Put on one zero, their energies agreed within 0.13 meV per atom in nine of ten, but about one magnetic run in fifty ended in another state."}, "notes": ["A learned potential took the relaxation's first steps, and DFT finished it. No distortion of lower symmetry was looked for, except any that an order of spins or orbitals brings, so the crystal may be unstable against one.", "The hull is built from a list of measured and predicted phases of these elements, in the same method. Most of those were relaxed by a learned potential and then loosely by DFT, which in a few left the potential's cell as it was.", "In our tests the cohesive energies of 22 transition metals missed by 0.4 eV per atom on average, and a compound carries its elements' errors in proportion.", "The states at the Fermi level are averaged over about 0.1 eV.", "A label such as Cu1 counts that element's sites, in the structure's order.", "The formation energy is relative to double hcp La, fcc Cu and α-Ga."], "values": {"formation_energy_eV_per_atom": -0.482, "energy_above_hull_meV_per_atom": 74, "cohesive_energy_eV_per_atom": 3.86, "band_gap_eV": 0.0, "states_at_fermi_level_per_eV_per_atom": 0.38, "unenhanced_sommerfeld_coefficient_mJ_per_K2_per_mol_of_atoms": 0.9, "density_g_per_cm3": 7.19, "volume_Å3_per_atom": 18.87, "magnetic_order": "none", "dimensions_of_bonding": 3, "is_polar": false, "nearest_neighbours_Å": {"Cu–Ga": 2.39, "Cu–Cu": 2.44, "Ga–Ga": 2.64, "La–Cu": 3.22}, "neighbours": {"La": "6 Cu (2 at 3.22 and 4 at 3.31 Å) and 10 Ga (2 at 3.22, 4 at 3.27 and 4 at 3.42 Å)", "Cu1": "4 Cu at 2.44 Å, 4 Ga at 3.07 Å and 4 La at 3.22 Å", "Cu2": "3 Ga (1 at 2.39 and 2 at 2.44 Å), 2 Cu at 2.44 Å and 4 La at 3.31 Å", "Ga1": "4 Cu at 2.44 Å and 4 La at 3.22 Å [4 more Cu at 3.07 Å]", "Ga2 and Ga3": "8 Ga (4 at 2.64 and 4 at 3.07 Å) and 4 La at 3.42 Å [distorted cuboctahedron]", "Ga4": "1 Cu at 2.39 Å, 4 Ga at 2.64 Å and 4 La at 3.27 Å"}, "lowest_mixture_of_other_formulas": [{"formula": "LaCu9Ga4", "space_group": "I4/mcm", "share_of_atoms": 0.4, "formation_energy_eV_per_atom": -0.272, "structure_is_by_analogy": true}, {"formula": "LaGa2", "space_group": "P6/mmm", "share_of_atoms": 0.386, "formation_energy_eV_per_atom": -0.819, "structure_is_from": "the Materials Project"}, {"formula": "LaCuGa3", "space_group": "I4mm", "share_of_atoms": 0.214, "formation_energy_eV_per_atom": -0.608}], "energy_above_that_mixture_meV_per_atom": 74}, "structure": {"cell": {"a": 4.336, "c": 10.038}, "sites": [["La", "2g", 0, 0.5, 0.2365], ["Cu", "1a", 0, 0, 0], ["Cu", "2g", 0, 0.5, 0.8882], ["Ga", "1b", 0.5, 0.5, 0], ["Ga", "1c", 0.5, 0.5, 0.5], ["Ga", "1d", 0, 0, 0.5], ["Ga", "2g", 0, 0.5, 0.6497]], "relaxed_in": "r²SCAN", "before_relaxation": {"source": "a calculated one from the Alexandria database", "space_group": "P-4m2", "cell": {"a": 4.369, "c": 10.134}, "sites": [["La", "2g", 0, 0.5, 0.2354], ["Cu", "1a", 0, 0, 0], ["Cu", "2g", 0, 0.5, 0.8882], ["Ga", "1b", 0.5, 0.5, 0], ["Ga", "1c", 0.5, 0.5, 0.5], ["Ga", "1d", 0, 0, 0.5], ["Ga", "2g", 0, 0.5, 0.6508]]}}, "notes_on_the_results": {"notes": ["Another structure of this formula, one from Alexandria in space group Ibam, lies 74 meV per atom below the crystal. That structure has a formation energy of −0.555 eV per atom and 18.7 Å³ per atom, and is listed with 20 atoms in its primitive cell. On its own mesh of k-points, that structure's gap is zero in r²SCAN.", "No lower state came from starting with parallel or opposed spins."]}, "run_times": {"relaxation_and_ground_state": ["The learned potential PET-MAD, first guess at the structure, which DFT may not use (10 atoms): 15 s on 4 vCPUs (AMD EPYC).", "r²SCAN single point, 8 runs (10 atoms): from 14 s (192 k-points, light settings) to 47 s (192 k-points, spin-polarised, light settings) on 4 vCPUs (Intel Xeon), summing to 3.6 min.", "r²SCAN single point, 4 runs (20 atoms, spin-polarised, light settings): from 26 s (98 k-points) to 47 s (96 k-points) on 16 vCPUs (Intel Xeon), summing to 2.1 min.", "r²SCAN relaxation (10 atoms, 196 k-points, 6 steps): 35 s on 4 vCPUs (Intel Xeon).", "r²SCAN single point with band energies (10 atoms, 256 k-points, bands at 126 k-points): 24 s on 16 vCPUs (Intel Xeon).", "Together these used 58 vCPU-minutes."]}}